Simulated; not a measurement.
{"formula": "NbNiRh", "space_group": "Amm2", "property": "plasma frequency and Fermi velocity", "method": {"name": "r²SCAN", "program": "The DFT code and BoltzTraP2 26.3.1", "known_error": "In our tests on 28 metals, its plasma frequencies missed the measured ones by 13% in the median and were mostly too high, most of all in the magnets Fe and FeSn, at 1.7 and 2.6 times the measured."}, "notes": ["BoltzTraP2 interpolated the bands from 399 irreducible k-points. The sums over the Fermi surface are at 300 K, without spin–orbit coupling. The plasma frequency is Drude's, unscreened. All electrons are taken to have one mean free path λ, which isn't calculated. Correlations that make electrons heavier are left out."], "structure": {"cell": {"a": 3.895, "b": 3.585, "c": 12.06}, "sites": [["Nb", "2a", 0, 0, 0], ["Nb", "2b", 0.5, 0, 0.1972], ["Ni", "2a", 0, 0, 0.3458], ["Ni", "2b", 0.5, 0, 0.5256], ["Rh", "2a", 0, 0, 0.6768], ["Rh", "2b", 0.5, 0, 0.8569]], "relaxed_in": "r²SCAN", "starting_structure": "a calculated one from the Alexandria database"}, "values": {"plasma_frequency_eV": 3.88, "rms_fermi_velocity_1e5_m_per_s": 3.98, "resistivity_times_mean_free_path_1e-16_ohm_m2": 13.7, "lowest_plasma_frequency_eV": 2.18, "highest_plasma_frequency_eV": 4.88, "resistivity_times_mean_free_path_along_best_axis_1e-16_ohm_m2": 9.08, "resistivity_times_mean_free_path_along_worst_axis_1e-16_ohm_m2": 36.6}, "ground_state": {"method": "r²SCAN", "program": "dft", "energy_above_hull_meV_per_atom": 41, "magnetic_order": "none"}, "notes_on_the_results": {"notes": ["The plasma frequency is 4.88 eV along b, 4.09 along a and 2.18 along c, with a root mean square of 3.88. On their own k-mesh, these sums have 0.51 states per eV and atom at the Fermi level.", "The resistivity times λ is 9.08 × 10⁻¹⁶ Ω m² along b, 12.3 along a and 36.6 along c, with a harmonic mean of 13.7."]}, "run_times": {"this_property": ["r²SCAN single point with band energies, 2 runs (6 atoms, 576 k-points): 22 s (bands at 168 k-points) and 34 s (bands at 320 k-points) on 4 vCPUs (AMD EPYC).", "r²SCAN single point with band energies (6 atoms, 576 k-points, bands at 399 k-points): 15 s on 16 vCPUs (AMD EPYC).", "BoltzTraP2, band interpolation and Boltzmann transport, 2 runs (6 atoms, 5 bands): 4 s (168 irreducible k-points) and 5 s (399 irreducible k-points) on 4 vCPUs (AMD EPYC).", "Together these used 8.3 vCPU-minutes."]}}